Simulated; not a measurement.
{"formula": "W2Co3Rh3", "space_group": "P-6m2", "property": "magnetic ground state among collinear orders", "method": {"name": "r²SCAN", "program": "dft", "known_error": "On metals of V to Ni other than oxides and halides in our tests, it told rightly whether a magnet has a net moment or is an antiferromagnet in 82 of 96, made strong magnets' net moments 14% too large on average, and gave moments to 13 of 22 that have no magnetic order. Its competing phases and elements may have used any of our builds. Put on one zero, their energies agreed within 0.13 meV per atom in nine of ten, but about one magnetic run in fifty ended in another state."}, "notes": ["The moments are spins alone, and a site's is that within a sphere whose radius is about 0.4 of its atom's shortest bond.", "A label such as W1 counts that element's sites, in the structure's order.", "The values with spin–orbit coupling rest on a further run, with no atom moved and the spins started along c. All the others leave it out.", "r²SCAN puts the magnetic metals Cr, Fe and Co too low in energy beside many of their compounds, so one that has been made can seem unstable, most of all where that element is among its competing phases.", "Plain r²SCAN's moments in the antiferromagnetic metals that we tested were about right where the measured ones are large, but 1 to 2 μB too high where those are about 2 μB or less. Plain r²SCAN also gives moments, small or large, to many metals that have no magnetic order."], "caution": "Some of these results are doubtful; see the notes after them.", "structure": {"cell": {"a": 5.321, "c": 4.25}, "sites": [["W", "1a", 0, 0, 0], ["W", "1d", "1/3", "2/3", 0.5], ["Co", "3j", 0.4979, 0.5021, 0], ["Rh", "3k", 0.8307, 0.1693, 0.5]], "relaxed_in": "r²SCAN", "starting_structure": "a calculated one from the Open Quantum Materials Database"}, "values": {"magnetic_order": "antiferromagnetic", "kind_of_order_is_decided_in_this_method": false, "net_moment_μB_per_formula_unit": 0.0, "site_moments_μB": {"W1": [0.04, -0.04], "W2": [0.09, -0.09], "Co": [1.6, -1.6, 1.32, -1.32], "Rh": [0.17, -0.17, 0.13, -0.13]}, "with_spin_orbit": {"sizes_of_spin_moments_μB": {"Co": {"from": 1.32, "to": 1.59}, "Rh": 0.14}}, "without_it_on_the_same_k_points": {"sizes_of_spin_moments_μB": {"Co": {"from": 1.33, "to": 1.6}, "Rh": 0.14}}, "list_of_orders": [{"order": "parallel spins", "energy_meV_per_magnetic_atom": 0}, {"order": "the ground state's order (spins opposed in 2/3 of the Co–Co pairs at 2.64 Å, none at 2.68 Å and none at 4.25 Å)", "energy_meV_per_magnetic_atom": 0.0}, {"order": "spins opposed in none of the Co–Co pairs at 2.64 Å, 2/3 at 2.68 Å and none at 4.25 Å", "energy_meV_per_magnetic_atom": 5.4}, {"order": "spins opposed in none of the Co–Co pairs at 2.64 Å, 2/3 at 2.68 Å and all at 4.25 Å", "energy_meV_per_magnetic_atom": 17.8}]}, "ground_state": {"method": "r²SCAN", "program": "dft", "energy_above_hull_meV_per_atom": 86}, "notes_on_the_results": {"notes": ["By their coarse meshes of k-points, the list's energies can be several meV off.", "The magnetic order is undecided, since the lowest states are too close to rank with confidence. One of them has a net moment of 3.3 μB per formula unit, and the values are for another. Spins are opposed in 2/3 of the Co–Co pairs at 2.63 Å and in none at 2.69 Å. The spins form (100) layers 2.3 Å apart, two up and two down.", "This is the lowest state found from 11 collinear starts. The list's distances and energies, per Co, are from rougher runs with fewer k-points, on the structure relaxed from parallel spins. With the two compared states relaxed and with the full k-points, this state lies 2.8 meV per Co below parallel spins. The list leaves out further states, from +23 up.", "In its magnetic order, a distortion shifts atoms by up to 0.02 Å, which is averaged out in the structure that is given."]}}